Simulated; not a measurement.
{"formula": "Ba3Cu3Si2", "space_group": "R-3m", "property": "optical response and colour of a metal", "method": {"name": "r²SCAN", "program": "dft", "known_error": "In our tests on 21 metals, its reflectance near 633 nm missed the measured one by 4 percentage points in the median, but by 19 to 28 in copper, TiN and AuAl₂, and in an earlier test by 38 in VN."}, "notes": ["The spectrum is that of independent particles, without local fields or spin–orbit coupling. The free electrons' damping isn't calculated, but taken as 0.1 eV. The transitions between bands are smeared by 0.1 eV, and their lifetimes, which would smooth peaks and dips, are left out.", "A reflectance is a flat surface's at normal incidence, and the colour is that of its mirror reflection in daylight. They and ε are means over polarisations. The film is free-standing and has that mean ε, and the sunlight is AM1.5G. The sphere is far smaller than the wavelength, and a value for a range is a mean over photon energy.", "r²SCAN puts the filled d bands of Cu too high, so any transitions from them begin too low, in a true metal by some tenths of an eV.", "The lowest plasmon is taken as the first energy at which ε₁ rises through zero with an ε₂ under 2, or under 5 if that zero is sharp. The strongest peak of energy loss can lie far higher. Over 8 eV ε₁ often grazes zero, so the plasmon can be many eV wide, and another zero could have counted. Its energy hasn't been tested against measurement."], "structure": {"cell": {"a": 5.808, "c": 20.339}, "sites": [["Ba", "3a", 0, 0, 0], ["Ba", "6c", 0, 0, 0.4139], ["Cu", "9d", 0.5, 0, 0.5], ["Si", "6c", 0, 0, 0.248]], "relaxed_in": "r²SCAN", "starting_structure": "a calculated one, made by putting other elements into a structure from the Materials Project or the Crystallography Open Database and relaxing it with the learned potential PET-OMat"}, "values": {"unscreened_plasma_energy_of_free_electrons_eV": 3.14, "least_unscreened_plasma_energy_over_polarisations_eV": 3.0, "polarisation_of_plasmon_and_onset": "along c", "lowest_plasmon_eV": 10.74, "interband_onset_eV": null, "reflectance_percent": {"450 nm": 41, "550 nm": 43, "633 nm": 43, "650 nm": 43}, "permittivity_at_633_nm": {"ε1": 3.6, "ε2": 13}, "interband_ε2": {"0.5 eV": 16, "0.75 eV": 12, "1 eV": 14, "1.25 eV": 16, "1.5 eV": 14, "2 eV": 13, "3 eV": 8.4, "5 eV": 6.4}, "colour_CIELAB": {"L*": 71, "a*": -2, "b*": 3, "C*": 4}, "sunlight_absorbed_by_an_opaque_piece_percent": 55, "daylight_through_a_10_nm_film_percent": 34, "width_of_hyperbolic_range_eV": 0.0, "absorption_of_a_small_sphere_in_water_um2_per_um3": {"400 to 700 nm": 19, "700 to 1350 nm": 7.3}, "mean_interband_ε2_from_800_to_2500_nm": 14}, "ground_state": {"method": "r²SCAN", "program": "dft", "energy_above_hull_meV_per_atom": 23, "magnetic_order": "none"}, "notes_on_the_results": {"notes": ["The free electrons' plasma energy is 3.14 eV (3.0 across c and 3.4 along c). The plasmon is given for light polarised along c, where the crystal conducts best. That polarisation's ε₁ first rises through zero at 0.92 eV, but with an ε₂ of 15 that is too damped to count as a plasmon. The lowest zero that is sharp, or has little loss, is the plasmon at 10.74 eV.", "Up to 8 eV, the mean ε₂ of the transitions between bands has local peaks of 16 at 1.2 eV and 11 at 4.0 eV. For light polarised along c, the ε₂ of the transitions between bands is already over 1 at 0.3 eV, the lowest energy that is looked at, so no onset is given. A clear window, in which it stays under 1 just above the plasmon, is looked for only where the plasmon lies under 5 eV.", "The absorption of a small sphere of it in water has no strong, clear peak between 0.5 and 5 eV, but rises to 81 μm² per μm³ by 5 eV. The sphere's plasmon needs ε₁ near −3.5 and a small ε₂.", "From 2.48 eV to 2.78 eV, ε₁ is negative for one polarisation and positive for another, and that is the widest of several such stretches. But to count as hyperbolic it has to be larger in size than ε₂ in both, and no such range is 0.05 eV wide. Within that stretch it comes nearest at 2.68 eV, where ε is −0.92 + 9.5i across c and 2.6 + 12i along c."]}, "run_times": {"this_property": ["r²SCAN single point with independent-particle optics (8 atoms, 320 k-points, 121 bands, k·p interpolation between the k-points): 68 s on 4 vCPUs (AMD EPYC)."]}}